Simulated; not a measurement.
{"molecule": "GeFCl3", "what": "The cross section and rate for the ionisation of trichlorofluorogermane by electrons, with its polarisability, in the gas", "formula": "Cl3FGe", "about": "Each species is calculated as one molecule in vacuum, in its lowest form found. Molecules are chosen to fill series, and some have never been made.", "series": ["The ions of MFCl3, in the gas", "The ions of GeCl3X, in the gas", "The ions of GeFX3, in the gas", "The ions of GeF₄₋ₙClₙ, in the gas", "The ions of GeFClₙ, in the gas"], "method": {"structure": "The lowest form found of the neutral, a singlet, from starts that the learned potential OrbMol-v2 proposed. It was relaxed in ωB97X-D3(BJ), in PySCF.", "cross_section": "The binary-encounter-Bethe (BEB) model of Kim and Rudd (Phys. Rev. A 50, 3954), a formula with no fitted constant, on the binding and kinetic energies of Hartree–Fock orbitals from PySCF 2.15.1. Those are in def2-TZVP. The level with the largest share (95%) of the orbital that ωB97X-D3(BJ)'s ion lacks is moved to ωB97M-V's vertical ionisation energy, as is any that lies above that, and the others keep Hartree–Fock's energies, which are often too deep. The rates depend strongly on those levels, so they're rougher than the peak. It's the total over all the ions that a collision gives, but leaves out excitation followed by autoionisation. Orbitals of like energies are listed together. Atoms beyond Ne have that basis uncontracted, and SBKJC core potentials, after Huo and Kim (Chem. Phys. Lett. 319, 576). Ionisation from those cores is left out.", "on_G₀W₀'s_levels": "The same sum, on ωB97X-D3(BJ)'s orbitals in that basis, with their binding energies from PySCF's G₀W₀ (density-fitted, by analytic continuation), and with no level moved. Each estimates a band of the photoelectron spectrum, without spin–orbit coupling, though beyond about 20 eV a real band often breaks up into satellites. Levels that DFT puts deeper than 40 eV only keep DFT's energies, and are marked so. A level's make-up is Löwdin's, in the free atoms' orbitals.", "dipole_and_polarisability": "ωB97M-V without its VV10 term, in PySCF, with all electrons in x2c-TZVPPall and diffuse functions. The polarisability is the electronic part alone, from the dipole in small static fields."}, "checks_against_measurements": ["On 13 measured peak cross sections of main-group molecules (etchants, CO2 and halides of Si, Ga, Ge and Sn), BEB on Hartree–Fock's levels is off by a mean of 1.54 Å² (20.6%), and it misses the limits that were set beforehand (20% in values, 50% in their differences, and 85% of those with the right sign). Its mean signed error is -9.8%, and its largest is 3.71 Å². Its differences between related molecules are 38% off, and 10 of the 11 that are clearly not zero have the right sign. On those 13, BEB on G₀W₀'s levels is off by 22.7%, and misses the limits too. On 7 more (alcohols, oxides of nitrogen and C2H2), which are too few to judge, the two are off by 12.5% and 20.6%, or 16.1% and 19.5% with a rough value for SiMe4.", "The rates, and the cross sections away from the peak, aren't checked.", "On 240 measured photoelectron bands up to 20 eV, of 50 small closed-shell molecules with no metal (matched in order), G₀W₀ is off by a mean of 0.24 eV (1.6%) and at most 1.0 eV, which passes the limit of 3% that was set beforehand. On 58 measured first bands of closed shells, many with heavy atoms, G₀W₀ is off by a mean of 0.15 eV (1.3%) and at most 0.5 eV, which passes the limit of 3% that was set beforehand. Radicals' aren't checked.", "On 16 measured polarisabilities (of hydrides, halides, three metallocenes and OsO4), ωB97M-V is off by a mean of 0.31 Å³ (3.6%), which passes the limit of 6% that was set beforehand, as do its trends. It had no case like this one, so this counts as unchecked."], "vertical_ionisation_energy_eV": {"ωB97M-V": 12.32, "PBE0-D3(BJ)": 11.85, "r²SCAN-D4": 11.55, "B2GP-PLYP-D3(BJ)": 12.14, "CCSD(T)": 12.38}, "Hartree–Fock_orbitals_[binding_eV,kinetic_eV,electrons]": [[13.2, 24.7, 2, "moved to the ionisation energy"], [13.5, 24.5, 4], [14.0, 24.3, 6], [15.6, 27.9, 4], [17.8, 44.4, 2], [18.4, 75.1, 4], [21.2, 45.4, 2], [30.5, 14.8, 4], [31.5, 13.4, 2], [43.2, 102.8, 2], [715.8, 1013.4, 2]], "BEB_cross_section_Å²": {"15 eV": 0.668, "20 eV": 3.27, "30 eV": 7.27, "50 eV": 10.8, "70 eV": 11.7, "100 eV": 11.5, "200 eV": 9.24, "500 eV": 5.46, "1000 eV": 3.32}, "its_peak": {"eV": 78, "Å²": 11.7}, "BEB_rate_coefficient_for_Maxwellian_electrons_m³_per_s": {"kT = 2 eV": {"value": 9.6e-17, "with_the_methods'_highest_and_lowest_ionisation_energies": [9.5e-17, 1.1e-16]}, "kT = 3 eV": {"value": 1.2e-15, "with_the_methods'_highest_and_lowest_ionisation_energies": [1.2e-15, 1.4e-15]}, "kT = 5 eV": {"value": 1.1e-14, "with_the_methods'_highest_and_lowest_ionisation_energies": [1.1e-14, 1.2e-14]}, "kT = 10 eV": {"value": 6.9e-14, "with_the_methods'_highest_and_lowest_ionisation_energies": [6.9e-14, 7.2e-14]}}, "on_G₀W₀'s_levels": {"G₀W₀_levels_[binding_eV,kinetic_eV,electrons,make-up]": [[12.7, 25.4, 6, "99% Cl 3p"], [13.2, 24.5, 4, "97% Cl 3p"], [13.4, 28.1, 2, "87% Cl 3p"], [14.6, 47.3, 4, "55% Cl 3p, 38% F 2p"], [16.3, 54.3, 6, "54% F 2p, 29% Cl 3p"], [19.3, 35.1, 2, "30% Cl 3p, 26% F 2p"], [25.9, 14.9, 4, "86% Cl 3s"], [27.1, 13.7, 2, "75% Cl 3s"], [37.0, 102.5, 2, "87% F 2s"], [674.0, 1012.9, 2, "100% F 1s", "DFT's"]], "BEB_cross_section_Å²": {"15 eV": 1.03, "20 eV": 4.01, "30 eV": 8.39, "50 eV": 12.2, "70 eV": 13.0, "100 eV": 12.8, "200 eV": 10.2, "500 eV": 5.99, "1000 eV": 3.63}, "its_peak": {"eV": 76, "Å²": 13.1}, "BEB_rate_coefficient_for_Maxwellian_electrons_m³_per_s": {"kT = 2 eV": 1.3e-16, "kT = 3 eV": 1.6e-15, "kT = 5 eV": 1.3e-14, "kT = 10 eV": 8.1e-14}, "agreement": "Its first level, at 12.52 eV, is 2% above ωB97M-V's vertical ionisation energy without its spin–orbit shift. Its peak is 12% above that on Hartree–Fock's levels, and its rate at kT = 3 eV is 29% above theirs."}, "in_ωB97M-V": {"dipole_moment_D": 0.99, "mean_polarisability_Å³": 10.3}, "atoms_in_ωB97X-D3(BJ)_Å": "Ge 0.000 0.000 0.000; F -1.638 -0.485 0.132; Cl 0.605 0.741 1.870; Cl 0.113 1.491 -1.475; Cl 1.127 -1.686 -0.544", "run_times": ["ωB97X-D3(BJ) relaxations of a neutral species, with its vibrations, and its single points in four functionals and with spin–orbit coupling, and its ions at that structure, its Hartree–Fock orbitals and its dipole in small fields, in PySCF (5 atoms): 360 s on 4 vCPUs (AMD EPYC).", "ωB97X-D3(BJ) single points of a neutral and its cation, with the neutral's Hartree–Fock orbitals and G0W0 levels, in PySCF (5 atoms): 63 s on 4 vCPUs (Intel Xeon)."]}